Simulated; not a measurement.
{"formula": "Y3MgPd4", "space_group": "P4/mmm", "property": "Bader charges", "method": {"name": "r²SCAN, with Bader's analysis of the density", "program": "our DFT code", "known_error": "In our tests on over 100 crystals, our DFT code's and VASP's mean charges of an element differed by 0.01 e in the median, and by about 0.3 e at most, in perchlorates, where our DFT code's match a calculation with all the electrons."}, "notes": ["Sites are numbered by element in the order of the structure's list, and are given only where an element's atoms differ by 0.05 e or more.", "A Bader charge is not an oxidation state: in a salt it's usually smaller, and in an alloy it also counts how the atoms share the space.", "Our own script averages the atoms' charges, and gives any maximum of the density on a bond between two like atoms of a non-metal or metalloid to those atoms.", "Electrons between the atoms, as in an electride, count as an atom's unless the density has a maximum there."], "values": {"mean_charges_e": {"Y": 1.65, "Mg": 1.53, "Pd": -1.62}, "charges_of_unlike_sites_e": {"Y1": 1.62, "Y2": 1.68, "Y3": 1.66}, "mean_basin_volumes_Å3": {"Y": 15.0, "Mg": 6.7, "Pd": 27.4}}, "structure": {"cell": {"a": 4.856, "c": 6.848}, "sites": [["Y", "1a", 0, 0, 0], ["Y", "1b", 0, 0, 0.5], ["Y", "1c", 0.5, 0.5, 0], ["Mg", "1d", 0.5, 0.5, 0.5], ["Pd", "4i", 0, 0.5, 0.2551]], "relaxed_in": "r²SCAN", "starting_structure": "a calculated one from the Alexandria database"}, "ground_state": {"method": "r²SCAN", "program": "our DFT code", "energy_above_hull_meV_per_atom": 44, "magnetic_order": "none"}, "run_times": {"this_property": ["Our DFT code, r²SCAN single point with Bader charges (8 atoms, 500 k-points): 16 s on 4 vCPUs (AMD EPYC)."]}}